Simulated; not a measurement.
{"formula": "RbBrF2", "space_group": "R-3m", "property": "band gap", "method": {"name": "HSE06, without phonons or spin–orbit coupling, but for the values that name the coupling", "program": "dft"}, "notes": ["The change that spin–orbit coupling makes to the gap is from HSE06 made self-consistent with it.", "Coordinates of k are in the reciprocal axes of the conventional cell."], "values": {"band_gap_eV": 4.61, "gap_type": "indirect", "valence_top_at": "Γ", "conduction_bottom_at": "zone-boundary point k = (0, 0, 1.5)", "least_direct_gap_eV": 4.71, "least_direct_gap_at": "zone-boundary point k = (0, 0, 1.5)", "band_gap_with_spin_orbit_eV": 4.46, "least_direct_gap_with_spin_orbit_eV": 4.55}, "structure": {"cell": {"a": 4.617, "c": 17.557}, "sites": [["Rb", "3a", 0, 0, 0], ["Br", "3b", 0, 0, 0.5], ["F", "6c", 0, 0, 0.3874]], "relaxed_in": "r²SCAN", "starting_structure": "a calculated one from the Open Quantum Materials Database"}, "ground_state": {"method": "r²SCAN", "program": "dft", "energy_above_hull_meV_per_atom": 0, "band_gap_eV": 3.41, "magnetic_order": "none"}, "notes_on_the_results": {"on_the_method": {"known_error": "In our tests on ten ionic halides to which it gave 4 to 6 eV, HSE06 was 1.1 to 2.6 eV narrower than the measured band gap."}}, "run_times": {"this_property": ["HSE06 single point (4 atoms, 4×4×4 k-mesh): 4 s on 16 vCPUs (Intel Xeon).", "r²SCAN+SOC single point with band energies (4 atoms, 108 k-points, with a search for the band edges over many further k-points): 6 s on 16 vCPUs (Intel Xeon).", "HSE06+SOC single point (4 atoms, 4×4×4 k-mesh): 9 s on 16 vCPUs (AMD EPYC).", "Together these used 5.1 vCPU-minutes."]}}